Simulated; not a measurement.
{"formula": "Y2W3O12", "space_group": "Pbcn", "property": "Seebeck coefficient against doping and temperature", "of": {"carriers": "electrons"}, "method": {"name": "Boltzmann equation at a constant relaxation time, on HSE06's bands without spin–orbit coupling, as our own script fitted them to its levels and r²SCAN's", "program": "The DFT code and BoltzTraP2 26.3.1", "known_error": "In our only tests with gaps over 1 eV in r²SCAN, on three oxides and TiCoSb, whose gaps reach 2.2 eV, it fell short of all 14 measured coefficients, typically by a third. Those tests were with spin–orbit coupling. Our checks add no k-points between the lines that a note describes, so a value can occasionally be off by several times what they show, above all where many bands cross near an edge, as in a supercell."}, "notes": ["Each mass is that of one parabolic band with as many electrons and the same conductivity or Seebeck coefficient.", "The values without an axis are for grains of all orientations side by side.", "While one sign of carrier conducts, the coefficient depends on how the relaxation time changes with energy, and not on its length. The second set of values has scattering in proportion to the density of states, which in doped crystals missed measurements by more, nearly always falling short, and sometimes had the wrong sign.", "The highest power factor is sought among the dopings of 10¹⁷ to 10²¹ per cm³ that give the coefficient the carriers' own sign, and leave the Fermi level within 0.5 eV of the gap.", "Doping only moves the Fermi level in the static crystal's bands, which is crude at 10²¹ per cm³. Phonon drag and polarons are left out, and whether the crystal can be so doped or so heated isn't calculated.", "The remaining notes are on the crystal's structure and ground state.", "A real form can lie above another if it is made at high pressure or temperature. DFT can also misrank two forms, as r²SCAN puts rutile above anatase, and hcp Co above bcc.", "In a wide-gap oxide of Ti, V, Nb, Ta, Mo or W, the gap in r²SCAN is typically 0 to 15% below the measured edge of absorption, by our tests."], "caution": "Some of these results are doubtful; see the notes after them.", "structure": {"cell": {"a": 14.05, "b": 10.05, "c": 10.158}, "sites": [["Y", "8d", 0.1179, 0.2508, 0.032], ["W", "4c", 0, 0.5256, 0.25], ["W", "8d", 0.143, 0.1085, 0.3844], ["O", "8d", 0.0329, 0.1802, 0.431], ["O", "8d", 0.0616, 0.3727, 0.8646], ["O", "8d", 0.0831, 0.4232, 0.1662], ["O", "8d", 0.139, 0.0658, 0.9121], ["O", "8d", 0.1627, 0.1394, 0.2145], ["O", "8d", 0.236, 0.18, 0.4794]], "relaxed_in": "r²SCAN", "starting_structure": "a calculated one from the Materials Project"}, "values": {"net_doping_per_cm3": [1e+18, 1e+19, 1e+20, 1e+21], "seebeck_coefficient_microvolt_per_K": {"300 K": [-599, -401, -204, -50], "600 K": [-676, -478, -281, -99], "900 K": [-724, -525, -328, -137]}, "seebeck_coefficient_with_scattering_by_density_of_states_microvolt_per_K": {"300 K": [-570, -371, -168, 26], "600 K": [-628, -429, -230, -35], "900 K": [-674, -476, -278, -82]}, "seebeck_coefficient_by_axis_microvolt_per_K": {"a": {"300 K": [-748, -552, -374, -144], "600 K": [-788, -589, null, null], "900 K": [null, null, null, null]}, "b": {"300 K": [-592, -394, -195, -28], "600 K": [-661, -463, -265, -80], "900 K": [-708, -510, -312, -121]}, "c": {"300 K": [-596, -397, -199, -34], "600 K": [-666, -468, -270, -85], "900 K": [-713, -514, -317, -125]}}, "conductivity_over_relaxation_time_1e18_per_ohm_m_s": {"300 K": [0.019, 0.19, 1.8, 10], "600 K": [0.011, 0.11, 1.1, 7.3], "900 K": [0.0072, 0.072, 0.7, 5.3]}, "conductivity_over_relaxation_time_by_axis_1e18_per_ohm_m_s": {"a": {"300 K": [0.0018, 0.018, 0.2, 5.2], "600 K": [0.0035, 0.035, null, null], "900 K": [null, null, null, null]}, "b": {"300 K": [0.028, 0.28, 2.7, 13], "600 K": [0.016, 0.16, 1.5, 8.9], "900 K": [0.0093, 0.092, 0.89, 6.3]}, "c": {"300 K": [0.026, 0.26, 2.5, 13], "600 K": [0.015, 0.15, 1.4, 8.9], "900 K": [0.0091, 0.09, 0.87, 6.3]}}, "fermi_level_above_the_conduction_band_bottom_eV": {"300 K": [-0.13, -0.07, 0.0, 0.11], "600 K": [-0.31, -0.19, -0.07, 0.08], "900 K": [-0.53, -0.35, -0.17, 0.03]}, "conductivity_mass_in_electron_masses": {"300 K": [1.5, 1.5, 1.6, 2.7], "600 K": [2.5, 2.5, 2.6, 3.9], "900 K": [3.9, 3.9, 4.0, 5.3]}, "seebeck_mass_in_electron_masses": {"300 K": [2.3, 2.3, 2.1, 1.7], "600 K": [2.1, 2.1, 2.0, 1.8], "900 K": [2.0, 2.0, 2.0, 1.8]}, "highest_power_factor_over_relaxation_time_1e10_W_per_m_K2_s": {"300 K": 7.7, "600 K": 11, "900 K": 11}, "doping_at_that_power_factor_per_cm3": {"300 K": 1e+20, "600 K": 3e+20, "900 K": 5e+20}, "seebeck_coefficient_at_that_power_factor_microvolt_per_K": {"300 K": -175, "600 K": -189, "900 K": -195}, "gap_of_these_bands_eV": 6.18}, "ground_state": {"method": "r²SCAN", "program": "dft", "energy_above_hull_meV_per_atom": 17, "magnetic_order": "none"}, "notes_on_the_results": {"notes": ["The bands are r²SCAN's, corrected by a fit to HSE06's own levels at 32 k-points. Near the edges the fit misses a point that is left out of it by about 1 meV, on average.", "The bands have a gap of 6.18 eV, against a gap of 5.09 eV in r²SCAN.", "These bands leave out spin–orbit coupling, which in so large a cell could need more than the 108 GiB of memory that we gave a run. It would change the coefficient wherever it splits or moves a band's edge. In the DFT code's r²SCAN, the bands have a gap of 5.07 eV with it, and a gap of 5.09 eV without.", "The sums count the calculated bands' states within 1.2 eV of the band edges, with BoltzTraP2's limit on the Fermi function's argument (fd._FD_XMAX) set to 60. For the second set, our script finds the mean squared velocity at each energy in bins of 0.005 meV, on up to eight randomly shifted k-meshes.", "BoltzTraP2 interpolated the bands from 84 k-points that symmetry leaves distinct, and misses further points near the edges by about 5 meV. The crystal's lattice planes lie up to 14.1 Å apart, so each k-point near a band edge was put on a line of 12 across the zone, at right angles to those planes. As a check, the sums were repeated with lines of half as many, and with a Fourier series that is smoother from one line to the next, each time with other random shifts. That changes the given tables of Seebeck coefficients and conductivities by 5% or less, with a coefficient's size taken as at least 86 μV/K and at most 500. Any that it changes by over 5%, or doesn't give, is null, as is an axis's coefficient wherever its conductivity is. So is any mass or power factor that rests on one, or itself changes by over 10%, or whose best doping isn't settled.", "The remaining notes are on the crystal's structure and ground state.", "The crystal lies 17 meV per atom above another structure of this formula, one built by analogy in space group C2/c."]}, "run_times": {"this_property": ["r²SCAN single point with band energies, 3 runs (68 atoms, 8 k-points): from 24 s (bands at 12 k-points) to 60 s (bands at 51 k-points) on 16 vCPUs, summing to 1.9 min.", "Gaussian-process model of a hybrid's correction to the bands, 3 runs: 2 s each on 4 vCPUs (AMD EPYC), summing to 6 s.", "HSE06 single point with band energies, 5 runs (68 atoms, 4 k-points, light settings): from 66 s (bands at 5 k-points) to 1.9 min (bands at 6 k-points) on 32 vCPUs (Intel Xeon), summing to 7.1 min.", "r²SCAN single point with band energies, 2 runs (68 atoms, 8 k-points): 42 s (bands at 30 k-points) and 3.2 min (bands at 29 k-points) on 16 vCPUs (Intel Xeon).", "BoltzTraP2, band interpolation and Boltzmann transport, 3 runs (68 atoms, 86 bands): from 56 s (84 irreducible k-points) to 57 s (48 irreducible k-points) on 4 vCPUs (AMD EPYC), summing to 2.8 min.", "Together these used 5.5 vCPU-hours."]}}